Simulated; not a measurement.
{"formula": "InSb2Te4", "space_group": "R-3m", "property": "vacancy", "of": {"defect": "Te vacancy", "site": ["Te", "6c", 0, 0, 0.1317], "charge": 0}, "method": {"name": "r²SCAN+rVV10 supercell, relaxed in a fixed cell", "program": "dft", "known_error": "In 25 pure metals the vacancy's energy was 0.3 eV from the measured one on average and up to 1.1 eV off; no alloy or metallic compound was checked, and of magnetic compounds only two oxides, whose O vacancies were 0.3 and 0.9 eV too high."}, "notes": ["It is in a supercell of 49 atoms that repeats every 11.4 Å.", "Its cell was run without spin, so no moment was looked for.", "In the compound the chemical potential of Te is at most its element's, and wherever it is lower, the vacancy costs less by as much.", "An element's sites are numbered in the order in which the structure lists them.", "The values leave out spin–orbit coupling."], "structure": {"cell": {"a": 4.291, "c": 41.81}, "sites": [["In", "3a", 0, 0, 0], ["Sb", "6c", 0, 0, 0.4243], ["Te", "6c", 0, 0, 0.1317], ["Te", "6c", 0, 0, 0.2898]], "relaxed_in": "r²SCAN+rVV10", "starting_structure": "a calculated one from the Alexandria database"}, "values": {"formation_energy_with_its_atom_put_in_its_element_eV": 1.21, "the_same_with_no_atom_moved_eV": 1.34, "element_as": "trigonal Te (space group P3_121)", "change_of_net_moment_muB": null}, "ground_state": {"method": "r²SCAN+rVV10", "program": "dft", "energy_above_hull_meV_per_atom": 37, "magnetic_order": "none"}, "notes_on_the_results": {"notes": ["Of the sites that DFT relaxed, the cheapest is Te1.", "Relaxing moves the nearest atoms: 3 Sb by 0.02 Å outwards.", "A learned potential (PET-OMat) gave DFT its first guesses, and found no other low minimum by pushing the atoms around this vacancy. Also relaxed: Te2, 0.08 eV higher (its largest move is In's 1.21 Å and its shortest new contact is In–In at 3.31 Å)."]}, "run_times": {"this_property": ["The learned potential PET-OMat, relaxations of a supercell with a vacancy (48 atoms, 2 defect positions): 34 s on 16 vCPUs (AMD EPYC).", "r²SCAN+rVV10 relaxation in a fixed cell, 2 runs (48 atoms, 12 k-points): 5 s (6 steps) and 9 s (12 steps) on one H100 GPU.", "r²SCAN+rVV10 relaxation in a fixed cell, 3 runs (12 k-points): from 59 s (49 atoms, 5 steps) to 4.4 min (48 atoms, 9 steps) on 16 vCPUs, summing to 6.4 min.", "r²SCAN+rVV10 single point (7 atoms, 700 k-points): 21 s on 16 vCPUs (AMD EPYC).", "r²SCAN+rVV10 single point (7 atoms, 84 k-points): 20 s on 4 vCPUs (Intel Xeon).", "r²SCAN+rVV10 single point, 2 runs (48 atoms, 12 k-points): 4 to 5 s each on one H100 GPU.", "r²SCAN+rVV10 single point, 2 runs (48 atoms, 100 k-points): 2.5 to 4.8 min each on 16 vCPUs (AMD EPYC).", "Together these used 3.9 vCPU-hours and 23 s of an H100.", "Its runs, timed or not, include those on the perfect crystal, but not any shared ones behind its element's energy."]}}